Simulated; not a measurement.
{"formula": "AgHI", "space_group": "C2/m", "property": "orbital make-up of the electronic states", "method": {"name": "r²SCAN+rVV10, with Löwdin's projections of the states", "program": "our DFT code", "known_error": "In our tests on 61 crystals, our DFT code and VASP agreed within 0.05 eV on a centre and 1 point on a share nine times in ten, but another choice of orbitals often changes a share by 10 to 60% of itself, and typically moves a centre by 0.1 eV, or by 0.3 for an early metal's d and 0.7 for a metal's p."}, "notes": ["Our DFT code projects the states on free atoms' orbitals, made orthogonal by Löwdin's method, and our own script averages over energy, so counts and shares are approximate.", "A shell's centre is the mean energy of the middle 80% of its filled states, over all its element's atoms, and its marks are the means around their 10% and 90% points. Its count includes its share of the bonds, so a formally empty shell has one too.", "Energies are from the valence-band top, and states are counted down to −12 eV, or −17 for I 5p. A shell may have gaps between its marks, so its centre is a mean and needn't be a level. Weight in a distant band can pull a mark far out, and the centre too.", "The shares of the highest filled and the lowest empty state are means over any states that are degenerate with them. Those within 0.3 eV can differ, since a flatter band nearby can outweigh that state.", "These states are calculated without spin–orbit coupling, which would split I 5p.", "The remaining notes are on the crystal's structure and ground state.", "r²SCAN+rVV10 puts Cu's and Ag's filled d levels too high, so such a compound's gap is typically 1 to 2 eV too narrow, and can close.", "With spin–orbit coupling a gap in r²SCAN+rVV10 is usually too narrow, so it needn't be nearer the real one than the gap without."], "caution": "Some of these results are doubtful; see the notes after them.", "structure": {"cell": {"a": 7.681, "b": 4.455, "c": 9.502, "beta": 105.62}, "sites": [["Ag", "4i", 0.1385, 0, 0.4168], ["H", "4i", 0.0221, 0, 0.9696], ["I", "4i", 0.2446, 0, 0.7294]], "relaxed_in": "r²SCAN+rVV10", "starting_structure": "a calculated one from the Alexandria database"}, "values": {"filled_shells": {"Ag 4d": {"electrons_per_atom": 9.9, "centre_eV": -3.14, "lower_mark_eV": -4.1, "upper_mark_eV": -1.4}, "H 1s": {"electrons_per_atom": 1.0, "centre_eV": -5.06, "lower_mark_eV": -5.2, "upper_mark_eV": -4.1}, "I 5p": {"electrons_per_atom": 5.4, "centre_eV": -2.1, "lower_mark_eV": -4.1, "upper_mark_eV": -0.4}}, "shares_within_0.3_eV_of_the_valence_band_top_percent": {"I 5p": 75, "Ag 4d": 24, "the rest": 1}, "shares_within_0.3_eV_of_the_conduction_band_bottom_percent": {"I 5p": 33, "H 1s": 1, "Ag 4d": 1, "the rest": 65}, "shares_of_the_highest_filled_state_percent": {"I 5p": 80, "Ag 4d": 19}, "shares_of_the_lowest_empty_state_percent": {"I 5p": 30, "H 1s": 3, "Ag 4d": 1, "the rest": 66}}, "ground_state": {"method": "r²SCAN+rVV10", "program": "our DFT code", "energy_above_hull_meV_per_atom": 17, "magnetic_order": "none"}, "notes_on_the_results": {"notes": ["The rest of the states lies in shells that aren't named, such as most elements' outer s, or in no orbital, as between the atoms. At the conduction-band bottom it is so large that the named shells are a poor description. Most metals' empty p shells aren't projected on, so their neighbours' counts and shares take in part of that weight."]}, "run_times": {"this_property": ["Our DFT code, r²SCAN+rVV10 single point with density of states (6 atoms, 147 k-points, 1,350-point k-mesh for the density of states): 17 s on 16 vCPUs (Intel Xeon)."]}}